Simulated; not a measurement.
{"step": "Al(N(CH3)2)Cl2* → Al(N(CH3)2)Cl* + Cl*", "face": "Al₃Ti(110)", "about": "Part of a network of reactions for the thermal atomic layer deposition of Al3Ti on itself. The slab was cut from the crystal at rev-vdW-DF2's lattice (a = 3.833, c = 8.610 Å), and is 8.1 Å thick, with its lowest 57% of atoms held and Al outermost. In rev-vdW-DF2 it had the lowest surface energy of 23 endings of 9 low-index faces that aren't polar, each in its smallest cell, at chemical potentials midway between those of the film's equilibria with its two neighbouring solids. In rev-vdW-DF2's tests of this slab with Cl, CO and an adatom, a finer k-mesh than the energies' moved an energy of adsorption by up to 0.03 eV (1.9%), a wider cell (where the site was the same) by 0.007 eV (0.5%), and more held layers by 0.07 eV (4.5%), where the percentages are of those energies' mean size.", "method": "Plane-wave PAW DFT in our DFT code. rev-vdW-DF2 made the structures and vibrations, from starts that learned potentials proposed, and r²SCAN+rVV10, optB88-vdW and RPBE are single points on those structures. optB88-vdW is close kin to rev-vdW-DF2, so their agreement shows little, and RPBE has no dispersion, so it binds large fragments too weakly. A star marks what is adsorbed. Each fragment is alone in its cell on a clean face, where a film that grows is crowded and rough. Energies are electronic, with no zero-point energy unless they say so. The slab is Al66Ti18, with its lowest 48 atoms held, in a cell of 1.40 nm² by 25 Å, with a dipole correction. Its k-mesh is 2×2 shifted for structures and 3×3 shifted for energies, which are extrapolated from a Gaussian smearing of 0.2 eV. Each energy had a search for lower electronic states. rev-vdW-DF2's also tested for a magnet, and the other methods have spin only where it found one. Wavenumbers are with the slab held still, so by the reduced mass the stretch of a bond to one of its atoms is too low, by up to about half where that atom is much the lighter. Reactants and products are each at their lowest found, and apart, from runs that aren't among those timed here. Free molecules and solids were relaxed in rev-vdW-DF2 too, in cells and meshes of their own, and each method has one cutoff for them and the slab. Atoms count as bonded within 1.22 times the sum of their covalent radii plus 0.1 Å, and hollows of different stacking aren't told apart.", "search": "The learned potential PET-MAD began 18 scans and 40 guesses with the bonds half made, and refined the lowest, which it also tried at 24 other places. Another learned potential climbed from 32 copies of the lowest tops. DFT tried 3 of the lowest paths, and a lower one may exist. Moves between sites and conformers are taken to be faster than the step. One calculator jumped between all these structures, which is the likely cause of any warning on its trajectory's energy.", "known_errors": ["Against 15 barriers of small molecules on Ru, Rh, Ir and NiAl, derived from measurements (three are those of functionals that match molecular beams, one of them RPBE), the mean absolute error was 0.41 eV (46% of the mean size) in rev-vdW-DF2, 0.50 (55%) in r²SCAN+rVV10, 0.35 (39%) in optB88-vdW and 0.16 (18%) in RPBE. On average rev-vdW-DF2 put the 7 from the gas 0.56 eV (77%) too low, the 5 splittings on the surface 0.29 eV (31%) too low and the 3 recombinations 0.28 eV (22%) too high. In rev-vdW-DF2, 29 differences between them of over 0.2 eV (0.87 on average) were 58% off, and 86% had the right sign. So rev-vdW-DF2 missed our pass mark (0.2 eV and 25%, with differences under 50% off and 85% right in sign). RPBE met it. Trends between faces are barely tested. No measured case had a halogen, a precursor or a large ligand, or was on Mo or a silicide.", "In all 26 whole reactions that were checked against tabulated enthalpies (of metal halides, carbonyls and RuO₄), all four methods put the way from the gaseous precursor to the film too far uphill, by a mean 1.6 to 1.9 eV a molecule (47% to 57% of the mean size). Their spread doesn't show this error, and how it's shared among the steps is unknown.", "A random 162 steps were searched again on PET-MAD alone, about three times as hard and from another seed. In rev-vdW-DF2 its top was over 0.1 eV lower (about 14% of a typical barrier) in 24, and that much higher in 11. Only 10 of the lower ones were converged saddles that lead to the products, and those were at most 0.5 eV lower.", "As a test of the program alone, VASP made r²SCAN+rVV10 single points on the same structures for 1099 steps of smaller fragments without spin. Its barriers differed from our DFT code's by a mean 0.004 eV (0.6% of their mean size), and by at most 0.03."], "outcome": "The top is a saddle that was converged on DFT's forces, with a negative curvature along its mode. DFT relaxations from its two sides gave the structures before and after it. Those could stop at 0.05 eV/Å, so either may be a shelf and no true minimum.", "top_above_the_reactants_eV": {"rev-vdW-DF2": 0.26, "r²SCAN+rVV10": 0.29, "optB88-vdW": 0.26, "RPBE": 0.22, "range": "0.07 eV, 27% of their mean size (0.03 eV without RPBE)"}, "top_above_the_free_molecule_eV": {"rev-vdW-DF2": -2.22, "r²SCAN+rVV10": -2.31, "optB88-vdW": -2.22, "RPBE": -1.07, "range": "1.24 eV, 63% of their mean size (0.09 eV without RPBE)", "signs": "agree"}, "reaction_energy_eV": {"rev-vdW-DF2": 0.23, "r²SCAN+rVV10": 0.25, "optB88-vdW": 0.25, "RPBE": 0.11, "range": "0.14 eV, 67% of their mean size (0.02 eV without RPBE)", "signs": "agree"}, "rates": {"about": "By transition-state theory, at kT/h over the highest in free energy of the top and the two sides, with no tunnelling, diffusion or count of equivalent paths. Where two fragments meet, a constant is per site, and is to be multiplied by both coverages. The adsorbate's atoms vibrate harmonically on a rigid slab, with imaginary modes and those under 50 cm⁻¹ raised to that, which understates the entropy of what is loosely bound.", "°C": [200, 300, 400], "forward": {"rev-vdW-DF2_zero_point_change_to_the_top_eV": -0.01, "rev-vdW-DF2_prefactor_over_the_top_at_300_°C_per_s": "6.2e+12", "log10_rate_constant_per_s": {"rev-vdW-DF2": [10.2, 10.6, 11.0], "r²SCAN+rVV10": [9.8, 10.3, 10.7], "optB88-vdW": [10.1, 10.6, 11.0], "RPBE": [10.6, 11.0, 11.3], "range": [0.8, 0.7, 0.6], "range_without_RPBE": [0.4, 0.3, 0.3]}}, "backward": {"rev-vdW-DF2_zero_point_change_to_the_top_eV": 0.0, "rev-vdW-DF2_prefactor_over_the_top_at_300_°C_per_s": "1.7e+12", "log10_rate_constant_per_s": {"rev-vdW-DF2": [11.9, 12.0, 12.0], "r²SCAN+rVV10": [11.7, 11.8, 11.9], "optB88-vdW": [12.1, 12.1, 12.1], "RPBE": [11.0, 11.2, 11.4], "range": [1.1, 0.9, 0.7], "range_without_RPBE": [0.4, 0.3, 0.2]}}, "from_the_gas": {"about": "Of an ideal gas that is trapped at every collision, and then either leaves or takes this step, on 15 sites a nm².", "collisions_per_site_and_s_at_10_Pa": [6800.0, 6200.0, 5700.0], "log10_chance_per_collision": {"rev-vdW-DF2": [0.0, 0.0, 0.0], "r²SCAN+rVV10": [0.0, 0.0, 0.0], "optB88-vdW": [0.0, 0.0, 0.0], "RPBE": [0.0, 0.0, 0.0], "range": [0.0, 0.0, 0.0], "range_without_RPBE": [0.0, 0.0, 0.0]}}}, "in_rev-vdW-DF2": {"apart": {"Al(N(CH3)2)Cl2*": "Al to 4 Al and 1 Ti; N to 1 Al; Cl to 1 Al", "Al(N(CH3)2)Cl*": "Al to 4 Al and 1 Ti; N to 1 Al", "Cl*": "Cl to 2 Al"}, "along_the_path": {"before": {"eV_against_the_top_on_the_structures_mesh": -0.26, "parting_Al1–Cl12_Å": 2.39, "bonded": "Al to 4 Al and 1 Ti; N to 1 Al; Cl to 1 Al"}, "top": {"eV_against_the_top_on_the_structures_mesh": 0.0, "parting_Al1–Cl12_Å": 3.31, "bonded": "Al to 4 Al and 1 Ti; N to 1 Al; Cl to 1 Al"}, "after": {"eV_against_the_top_on_the_structures_mesh": -0.04, "parting_Al1–Cl12_Å": 3.68, "bonded": "Al to 4 Al and 1 Ti; N to 1 Al; Cl to 2 Al"}}, "at_the_top": {"bonds_to_the_slab_Å": {"Al1–Ti(s)": [2.65], "Al1–Al(s)": [2.77, 2.86, 2.96, 3.07], "N6–Al(s)": [2.02], "Cl12–Al(s)": [2.29]}, "own_bonds_Å": {"Al1–N6": 1.97, "C2–N6": 1.48, "N6–C7": 1.48, "Al1–Cl11": 2.16}, "bader_charge_e": -1.39, "bader_charges_e": {"Al1": 1.14, "C2": 0.29, "N6": -1.51, "C7": 0.29, "Cl11": -0.82, "Cl12": -0.83}, "work_function_eV": {"clean": 4.3, "with_it": 4.4}, "d_band_centre_of_the_bonded_atoms_when_clean_eV": 1.23, "largest_move_of_a_slab_atom_Å": 0.19, "wavenumbers_cm-1": "57i 54 59 65 85 127 134 168 191 195 235 241 267 284 343 441 476 502 879 1017 1073 1087 1137 1204 1385 1412 1415 1434 1436 1452 2897 2900 2957 2961 2979 3014", "structure_Å": "Al1 0.00 0.00 1.37; C2 0.38 -2.43 2.89; H3 0.14 -2.00 3.88; H4 -0.57 -2.70 2.40; H5 0.97 -3.35 3.03; N6 1.14 -1.46 2.07; C7 2.38 -1.10 2.79; H8 2.98 -2.01 2.99; H9 2.98 -0.40 2.20; H10 2.14 -0.62 3.76; Cl11 -1.16 0.75 3.04; Cl12 2.23 2.32 2.16; Ti(s) -0.06 0.16 -1.27; Al(s) -1.44 -1.99 -0.10; Al(s) 1.30 2.31 0.07; Al(s) 1.40 -2.06 0.16; Al(s) -1.44 2.32 -0.02"}}, "notes": ["No barrier was sought between the gas and its adsorbed state."], "run_times": ["a search for a fragment's poses with the learned potential PET-MAD (96 atoms): 792 s on 16 vCPUs (Intel Xeon).", "a search for a step's saddles with the learned potential PET-MAD (96 atoms): 440 s on 16 vCPUs (AMD EPYC).", "rev-vdW-DF2 search for a saddle and its ends in our DFT code, with the learned potential PET-MAD choosing the steps, 2 runs (96 atoms): 235 to 503 s each on 16 vCPUs (AMD EPYC).", "rev-vdW-DF2 relaxation of a slab in our DFT code (84 atoms): 22 s on 16 vCPUs (AMD EPYC).", "rev-vdW-DF2 single point on a slab in our DFT code, with a search for lower electronic states, 3 runs (84 to 96 atoms): 16 to 313 s each on 16 vCPUs (AMD EPYC, Intel Xeon).", "r²SCAN+rVV10 single point on a slab in our DFT code, with a search for lower electronic states, 2 runs (84 to 96 atoms): 87 to 186 s each on 16 vCPUs (AMD EPYC, Intel Xeon).", "optB88-vdW single point on a slab in our DFT code, with a search for lower electronic states, 2 runs (84 to 96 atoms): 23 to 39 s each on 16 vCPUs (AMD EPYC).", "RPBE single point on a slab in our DFT code, with a search for lower electronic states, 2 runs (84 to 96 atoms): 21 to 46 s each on 16 vCPUs (AMD EPYC, Intel Xeon).", "searches for saddles and their ends with a learned potential, and not DFT (96 atoms): 27 s on one shared H100.", "rev-vdW-DF2 force constants of an adsorbate by finite differences in our DFT code, 2 runs (96 atoms): 793 to 1,327 s each on 16 vCPUs (Intel Xeon)."]}